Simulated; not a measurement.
{"material": "amorphous MgSiO₃ on 4H-SiC", "family": "amorphous insulators on GaN and silicon carbide", "design": {"channel": "4H-SiC", "host": "Si", "guest": "Mg", "share": 0.5, "nitrogen": 0}, "what": "one periodic stack of amorphous MgSiO₃ and 4H-SiC(0001), with two interfaces", "formula": "Mg23C120H24O81Si143", "method": "Quenched from the melt with the learned potential PET-MAD, and partly relaxed in r²SCAN with the channel's inner planes held. The barriers use this stack's line-up, HSE06 edges for the channel, and dielectric-dependent PBE0 edges for the vibrating glass. The channel is two mirrored halves, whose backs are capped with hydrogen and face each other across a gap.", "check_against_measurements": {"summary": "Barriers for holes were compared with 18 photoemission values from three groups, mostly of simple oxides on GaN. A change of insulator within one group's values was 0.63 eV off, against 1.03 eV for predicting no change, but among the metal oxides alone it was hardly better than predicting no change. Barriers for electrons failed the same check (1.6 eV off, no better than no change), and oxynitrides, the interface's own dipole and the other properties are unchecked.", "properties": {"barrier for holes": {"bar": "missed, with an error in a change of 0.63 eV, where 0.5 was allowed and predicting no change gives 1.03", "least_change_taken_as_resolved": "0.65 eV"}}, "failed": {"barrier for electrons": "an error in a change of 1.63 eV, against a bar of 0.50 and 1.60 for predicting no change"}}, "caveats": ["The hybrid's gaps of these glasses can miss those of real films by about 2 eV either way. Silica's is 9.9 eV against a measured 8.9 (Afanas'ev and Stesmans, 2000), and MgO's barriers on GaN are 2.3 eV for holes and 0.1 for electrons, against a measured 1.2 and 2.8 (Supardan and colleagues, 2019)."], "caution": "Some of these results are doubtful; see the notes after them.", "against_photoemission": "This very pair wasn't compared. In the check's SiO₂ on 4H-SiC, the insulator's conduction edge over the channel's valence edge is 0.13 eV above one group's measured value, and the barrier for holes is 0.88 eV above one group's measured value. This design may miss by another amount.", "quench_ps": 14.4, "barriers_ev": {"electrons": 2.137, "holes": 2.588}, "r2scan_gap_at_one_k_point_ev": 2.375, "largest_force_left_ev_angstrom": 0.108, "structure_from_learned_potential": {"lattice_angstrom": [[9.228, 5.328, 0.0], [-9.228, 5.328, 0.0], [0.0, 0.0, 45.738]], "sites_fractional": [["Si", 0.9974, 0.504, 0.5968], ["Si", 0.1688, 0.8384, 0.6013], ["Si", 0.9938, 0.9993, 0.6013], ["Si", 0.1646, 0.3367, 0.5984], ["Si", 0.3324, 0.6675, 0.6003], ["Si", 0.338, 0.1755, 0.5992], ["Si", 0.4973, 0.5019, 0.598], ["Si", 0.6623, 0.8356, 0.5987], ["Si", 0.4957, 0.9984, 0.6003], ["Si", 0.6596, 0.3366, 0.6003], ["Si", 0.8324, 0.6698, 0.5984], ["Si", 0.8319, 0.1708, 0.5969], ["C", 0.1653, 0.6704, 0.586], ["C", 0.3329, 0.0048, 0.5861], ["C", 0.164, 0.1672, 0.5874], ["C", 0.331, 0.5005, 0.5854], ["C", 0.4971, 0.8345, 0.585], ["C", 0.4997, 0.3378, 0.5844], ["C", 0.6646, 0.6694, 0.5852], ["C", 0.8316, 0.0027, 0.5856], ["C", 0.663, 0.1698, 0.5866], ["C", 0.8287, 0.5001, 0.5854], ["C", 0.0008, 0.8375, 0.5865], ["C", 0.999, 0.3368, 0.584], ["Si", 0.1668, 0.668, 0.5444], ["Si", 0.3331, 0.0005, 0.5447], ["Si", 0.1659, 0.1661, 0.5447], ["Si", 0.333, 0.5002, 0.5441], ["Si", 0.4992, 0.8334, 0.5442], ["Si", 0.5002, 0.3339, 0.5436], ["Si", 0.666, 0.6671, 0.544], ["Si", 0.8332, 0.0001, 0.5441], ["Si", 0.6654, 0.1672, 0.5445], ["Si", 0.832, 0.4996, 0.5439], ["Si", 0.0007, 0.8347, 0.5447], ["Si", 0.0001, 0.3341, 0.5432], ["C", 0.1667, 0.5, 0.5305], ["C", 0.3333, 0.8333, 0.5305], ["C", 0.1667, 1.0, 0.5305], ["C", 0.3333, 0.3333, 0.5305], ["C", 0.5, 0.6667, 0.5305], ["C", 0.5, 0.1667, 0.5305], ["C", 0.6667, 0.5, 0.5305], ["C", 0.8333, 0.8333, 0.5305], ["C", 0.6667, 1.0, 0.5305], ["C", 0.8333, 0.3333, 0.5305], ["C", 0.0, 0.6667, 0.5305], ["C", 0.0, 0.1667, 0.5305], ["Si", 0.1667, 0.5, 0.4891], ["Si", 0.3333, 0.8333, 0.4891], ["Si", 0.1667, 1.0, 0.4891], ["Si", 0.3333, 0.3333, 0.4891], ["Si", 0.5, 0.6667, 0.4891], ["Si", 0.5, 0.1667, 0.4891], ["Si", 0.6667, 0.5, 0.4891], ["Si", 0.8333, 0.8333, 0.4891], ["Si", 0.6667, 1.0, 0.4891], ["Si", 0.8333, 0.3333, 0.4891], ["Si", 0.0, 0.6667, 0.4891], ["Si", 0.0, 0.1667, 0.4891], ["C", 0.1667, 0.6667, 0.4753], ["C", 0.3333, 0.0, 0.4753], ["C", 0.1667, 0.1667, 0.4753], ["C", 0.3333, 0.5, 0.4753], ["C", 0.5, 0.8333, 0.4753], ["C", 0.5, 0.3333, 0.4753], ["C", 0.6667, 0.6667, 0.4753], ["C", 0.8333, 0.0, 0.4753], ["C", 0.6667, 0.1667, 0.4753], ["C", 0.8333, 0.5, 0.4753], ["C", 0.0, 0.8333, 0.4753], ["C", 0.0, 0.3333, 0.4753], ["Si", 0.1667, 0.6667, 0.434], ["Si", 0.3333, 0.0, 0.434], ["Si", 0.1667, 0.1667, 0.434], ["Si", 0.3333, 0.5, 0.434], ["Si", 0.5, 0.8333, 0.434], ["Si", 0.5, 0.3333, 0.434], ["Si", 0.6667, 0.6667, 0.434], ["Si", 0.8333, 0.0, 0.434], ["Si", 0.6667, 0.1667, 0.434], ["Si", 0.8333, 0.5, 0.434], ["Si", 0.0, 0.8333, 0.434], ["Si", 0.0, 0.3333, 0.434], ["C", 1.0, 0.5, 0.4204], ["C", 0.1667, 0.8333, 0.4204], ["C", 0.0, 0.0, 0.4204], ["C", 0.1667, 0.3333, 0.4204], ["C", 0.3333, 0.6667, 0.4204], ["C", 0.3333, 0.1667, 0.4204], ["C", 0.5, 0.5, 0.4204], ["C", 0.6667, 0.8333, 0.4204], ["C", 0.5, 1.0, 0.4204], ["C", 0.6667, 0.3333, 0.4204], ["C", 0.8333, 0.6667, 0.4204], ["C", 0.8333, 0.1667, 0.4204], ["Si", 1.0, 0.5, 0.379], ["Si", 0.1667, 0.8333, 0.379], ["Si", 0.0, 0.0, 0.379], ["Si", 0.1667, 0.3333, 0.379], ["Si", 0.3333, 0.6667, 0.379], ["Si", 0.3333, 0.1667, 0.379], ["Si", 0.5, 0.5, 0.379], ["Si", 0.6667, 0.8333, 0.379], ["Si", 0.5, 1.0, 0.379], ["Si", 0.6667, 0.3333, 0.379], ["Si", 0.8333, 0.6667, 0.379], ["Si", 0.8333, 0.1667, 0.379], ["C", 0.1667, 0.6667, 0.3652], ["C", 0.3333, 0.0, 0.3652], ["C", 0.1667, 0.1667, 0.3652], ["C", 0.3333, 0.5, 0.3652], ["C", 0.5, 0.8333, 0.3652], ["C", 0.5, 0.3333, 0.3652], ["C", 0.6667, 0.6667, 0.3652], ["C", 0.8333, 0.0, 0.3652], ["C", 0.6667, 0.1667, 0.3652], ["C", 0.8333, 0.5, 0.3652], ["C", 0.0, 0.8333, 0.3652], ["C", 0.0, 0.3333, 0.3652], ["H", 0.1667, 0.6667, 0.3418], ["H", 0.3333, 0.0, 0.3418], ["H", 0.1667, 0.1667, 0.3418], ["H", 0.3333, 0.5, 0.3418], ["H", 0.5, 0.8333, 0.3418], ["H", 0.5, 0.3333, 0.3418], ["H", 0.6667, 0.6667, 0.3418], ["H", 0.8333, 0.0, 0.3418], ["H", 0.6667, 0.1667, 0.3418], ["H", 0.8333, 0.5, 0.3418], ["H", 0.0, 0.8333, 0.3418], ["H", 0.0, 0.3333, 0.3418], ["Si", 0.0008, 0.5034, 0.0026], ["Si", 0.1686, 0.8396, 0.9979], ["Si", 0.9978, 0.0025, 0.0015], ["Si", 0.1699, 0.3391, 0.9979], ["Si", 0.3344, 0.6683, 1.0], ["Si", 0.3378, 0.1706, 0.9983], ["Si", 0.4987, 0.5028, 0.9984], ["Si", 0.6674, 0.8371, 0.0029], ["Si", 0.4972, 0.0033, 0.9975], ["Si", 0.6688, 0.3407, 0.0019], ["Si", 0.8353, 0.6692, 0.0011], ["Si", 0.8343, 0.1698, 0.0021], ["C", 0.1684, 0.6718, 0.0131], ["C", 0.3333, 0.0028, 0.0131], ["C", 0.1678, 0.1698, 0.012], ["C", 0.3338, 0.5023, 0.0138], ["C", 0.4999, 0.8374, 0.0134], ["C", 0.5009, 0.3378, 0.0135], ["C", 0.6675, 0.6686, 0.0133], ["C", 0.8337, 0.0029, 0.0158], ["C", 0.6656, 0.1697, 0.0129], ["C", 0.8351, 0.5043, 0.0156], ["C", 0.0013, 0.8368, 0.0131], ["C", 0.0025, 0.3365, 0.0137], ["Si", 0.1675, 0.6682, 0.0549], ["Si", 0.3333, 0.0004, 0.0544], ["Si", 0.1674, 0.1676, 0.0544], ["Si", 0.3333, 0.5001, 0.0548], ["Si", 0.4994, 0.8341, 0.055], ["Si", 0.4996, 0.3339, 0.0549], ["Si", 0.6663, 0.6663, 0.0551], ["Si", 0.8335, 0.0004, 0.0563], ["Si", 0.6656, 0.1666, 0.0549], ["Si", 0.8334, 0.5007, 0.0561], ["Si", 0.0008, 0.8341, 0.055], ["Si", 0.0011, 0.334, 0.0553], ["C", 0.1667, 0.5, 0.0687], ["C", 0.3333, 0.8333, 0.0687], ["C", 0.1667, 1.0, 0.0687], ["C", 0.3333, 0.3333, 0.0687], ["C", 0.5, 0.6667, 0.0687], ["C", 0.5, 0.1667, 0.0687], ["C", 0.6667, 0.5, 0.0687], ["C", 0.8333, 0.8333, 0.0687], ["C", 0.6667, 1.0, 0.0687], ["C", 0.8333, 0.3333, 0.0687], ["C", 0.0, 0.6667, 0.0687], ["C", 0.0, 0.1667, 0.0687], ["Si", 0.1667, 0.5, 0.1101], ["Si", 0.3333, 0.8333, 0.1101], ["Si", 0.1667, 1.0, 0.1101], ["Si", 0.3333, 0.3333, 0.1101], ["Si", 0.5, 0.6667, 0.1101], ["Si", 0.5, 0.1667, 0.1101], ["Si", 0.6667, 0.5, 0.1101], ["Si", 0.8333, 0.8333, 0.1101], ["Si", 0.6667, 1.0, 0.1101], ["Si", 0.8333, 0.3333, 0.1101], ["Si", 0.0, 0.6667, 0.1101], ["Si", 0.0, 0.1667, 0.1101], ["C", 0.1667, 0.6667, 0.1239], ["C", 0.3333, 0.0, 0.1239], ["C", 0.1667, 0.1667, 0.1239], ["C", 0.3333, 0.5, 0.1239], ["C", 0.5, 0.8333, 0.1239], ["C", 0.5, 0.3333, 0.1239], ["C", 0.6667, 0.6667, 0.1239], ["C", 0.8333, 0.0, 0.1239], ["C", 0.6667, 0.1667, 0.1239], ["C", 0.8333, 0.5, 0.1239], ["C", 0.0, 0.8333, 0.1239], ["C", 0.0, 0.3333, 0.1239], ["Si", 0.1667, 0.6667, 0.1652], ["Si", 0.3333, 0.0, 0.1652], ["Si", 0.1667, 0.1667, 0.1652], ["Si", 0.3333, 0.5, 0.1652], ["Si", 0.5, 0.8333, 0.1652], ["Si", 0.5, 0.3333, 0.1652], ["Si", 0.6667, 0.6667, 0.1652], ["Si", 0.8333, 0.0, 0.1652], ["Si", 0.6667, 0.1667, 0.1652], ["Si", 0.8333, 0.5, 0.1652], ["Si", 0.0, 0.8333, 0.1652], ["Si", 0.0, 0.3333, 0.1652], ["C", 1.0, 0.5, 0.1788], ["C", 0.1667, 0.8333, 0.1788], ["C", 0.0, 0.0, 0.1788], ["C", 0.1667, 0.3333, 0.1788], ["C", 0.3333, 0.6667, 0.1788], ["C", 0.3333, 0.1667, 0.1788], ["C", 0.5, 0.5, 0.1788], ["C", 0.6667, 0.8333, 0.1788], ["C", 0.5, 1.0, 0.1788], ["C", 0.6667, 0.3333, 0.1788], ["C", 0.8333, 0.6667, 0.1788], ["C", 0.8333, 0.1667, 0.1788], ["Si", 1.0, 0.5, 0.2202], ["Si", 0.1667, 0.8333, 0.2202], ["Si", 0.0, 0.0, 0.2202], ["Si", 0.1667, 0.3333, 0.2202], ["Si", 0.3333, 0.6667, 0.2202], ["Si", 0.3333, 0.1667, 0.2202], ["Si", 0.5, 0.5, 0.2202], ["Si", 0.6667, 0.8333, 0.2202], ["Si", 0.5, 1.0, 0.2202], ["Si", 0.6667, 0.3333, 0.2202], ["Si", 0.8333, 0.6667, 0.2202], ["Si", 0.8333, 0.1667, 0.2202], ["C", 0.1667, 0.6667, 0.234], ["C", 0.3333, 0.0, 0.234], ["C", 0.1667, 0.1667, 0.234], ["C", 0.3333, 0.5, 0.234], ["C", 0.5, 0.8333, 0.234], ["C", 0.5, 0.3333, 0.234], ["C", 0.6667, 0.6667, 0.234], ["C", 0.8333, 0.0, 0.234], ["C", 0.6667, 0.1667, 0.234], ["C", 0.8333, 0.5, 0.234], ["C", 0.0, 0.8333, 0.234], ["C", 0.0, 0.3333, 0.234], ["H", 0.1667, 0.6667, 0.2574], ["H", 0.3333, 0.0, 0.2574], ["H", 0.1667, 0.1667, 0.2574], ["H", 0.3333, 0.5, 0.2574], ["H", 0.5, 0.8333, 0.2574], ["H", 0.5, 0.3333, 0.2574], ["H", 0.6667, 0.6667, 0.2574], ["H", 0.8333, 0.0, 0.2574], ["H", 0.6667, 0.1667, 0.2574], ["H", 0.8333, 0.5, 0.2574], ["H", 0.0, 0.8333, 0.2574], ["H", 0.0, 0.3333, 0.2574], ["Si", 0.9749, 0.9104, 0.7766], ["O", 0.5721, 0.0875, 0.7349], ["Si", 0.8396, 0.333, 0.9065], ["O", 0.1173, 0.0378, 0.7582], ["O", 0.4013, 0.3094, 0.685], ["O", 0.3795, 0.0536, 0.693], ["Si", 0.6496, 0.71, 0.7706], ["Si", 0.6739, 0.9161, 0.8947], ["O", 0.9802, 0.9933, 0.8071], ["O", 0.9374, 0.7726, 0.9047], ["O", 0.8375, 0.1486, 0.9667], ["O", 0.6437, 0.5106, 0.6783], ["O", 0.8191, 0.6867, 0.8482], ["O", 0.9973, 0.3468, 0.9107], ["O", 0.4917, 0.9861, 0.7973], ["Mg", 0.3034, 0.3003, 0.9363], ["O", 0.4289, 0.805, 0.8535], ["O", 0.5304, 0.4922, 0.8578], ["Si", 0.9954, 0.3409, 0.6451], ["O", 0.5314, 0.1497, 0.8524], ["O", 0.3186, 0.4375, 0.8966], ["Mg", 0.2503, 0.0281, 0.6586], ["O", 0.9962, 0.7769, 0.7858], ["O", 0.3323, 0.6615, 0.6348], ["O", 0.473, 0.3228, 0.9097], ["O", 0.2445, 0.9465, 0.8882], ["O", 0.7487, 0.2843, 0.7767], ["Mg", 0.3301, 0.7961, 0.6613], ["Si", 0.3362, 0.9751, 0.7914], ["Si", 0.873, 0.8056, 0.8755], ["O", 0.2455, 0.9431, 0.821], ["Mg", 0.7786, 0.646, 0.7113], ["O", 0.3847, 0.1483, 0.7839], ["O", 0.4958, 0.9894, 0.6356], ["Si", 0.8413, 0.5076, 0.9522], ["Si", 0.5237, 0.0483, 0.6995], ["O", 0.6973, 0.2107, 0.9212], ["O", 0.8489, 0.1904, 0.6336], ["Si", 0.9445, 0.9691, 0.6733], ["O", 0.2143, 0.669, 0.9126], ["O", 0.2814, 0.8758, 0.7622], ["O", 0.3634, 0.2049, 0.635], ["Mg", 0.0834, 0.7116, 0.8912], ["Si", 0.7128, 0.2594, 0.7422], ["O", 0.0729, 0.6815, 0.8492], ["O", 0.1867, 0.8503, 0.6369], ["O", 0.0283, 0.2036, 0.8451], ["O", 0.7528, 0.1941, 0.8246], ["O", 0.6683, 0.8394, 0.6344], ["O", 0.8286, 0.6642, 0.6334], ["O", 0.8448, 0.653, 0.9647], ["O", 0.2334, 0.6675, 0.8049], ["O", 0.8632, 0.4958, 0.918], ["Mg", 0.0367, 0.8226, 0.8283], ["O", 0.138, 0.3388, 0.6345], ["O", 0.208, 0.6886, 0.6934], ["O", 0.8674, 0.0678, 0.6844], ["O", 0.6824, 0.8528, 0.9662], ["Si", 0.6917, 0.178, 0.8578], ["O", 0.0276, 0.9476, 0.863], ["O", 0.6904, 0.3694, 0.9657], ["Mg", 0.3704, 0.949, 0.8551], ["O", 0.9792, 0.4788, 0.6338], ["Si", 0.4158, 0.3692, 0.8812], ["Si", 0.8475, 0.2014, 0.6957], ["Si", 0.0446, 0.1695, 0.8127], ["O", 0.6692, 0.4283, 0.818], ["O", 0.812, 0.3321, 0.8716], ["Mg", 0.4473, 0.7787, 0.8129], ["O", 0.1038, 0.0284, 0.6865], ["Si", 0.8715, 0.2986, 0.801], ["O", 0.3378, 0.6713, 0.9641], ["O", 0.8237, 0.8112, 0.6843], ["O", 0.983, 0.5006, 0.9662], ["O", 0.9808, 0.9948, 0.6376], ["O", 0.8157, 0.8483, 0.7622], ["O", 0.3549, 0.1843, 0.9632], ["O", 0.6892, 0.0422, 0.8738], ["O", 0.5243, 0.8052, 0.9116], ["O", 0.6857, 0.1629, 0.6832], ["O", 0.6381, 0.6518, 0.8051], ["Mg", 0.1137, 0.686, 0.7743], ["O", 0.9773, 0.4626, 0.8113], ["Mg", 0.6772, 0.6834, 0.6544], ["Si", 0.1826, 0.0583, 0.8825], ["O", 0.9578, 0.2196, 0.7899], ["Mg", 0.3331, 0.83, 0.9396], ["Mg", 0.5127, 0.682, 0.9443], ["O", 0.8477, 0.2409, 0.7292], ["Mg", 0.2672, 0.1463, 0.7104], ["O", 0.2093, 0.2473, 0.7983], ["Mg", 0.3427, 0.6518, 0.8816], ["Mg", 0.4799, 0.8993, 0.7561], ["Mg", 0.5301, 0.2084, 0.9372], ["Mg", 0.5153, 0.4131, 0.722], ["O", 0.1812, 0.5117, 0.8547], ["O", 0.1454, 0.1017, 0.914], ["O", 0.5365, 0.77, 0.7725], ["O", 0.3326, 0.2831, 0.7429], ["Si", 0.8235, 0.004, 0.9527], ["O", 0.496, 0.5121, 0.9632], ["O", 0.6688, 0.3657, 0.7281], ["Si", 0.6611, 0.5576, 0.832], ["O", 0.0413, 0.5609, 0.742], ["O", 0.2914, 0.2122, 0.8656], ["Si", 0.5067, 0.3722, 0.6566], ["Si", 0.1212, 0.58, 0.8314], ["Mg", 0.6553, 0.9868, 0.6566], ["Mg", 0.5761, 0.2273, 0.8101], ["O", 0.6433, 0.3505, 0.6372], ["O", 0.9642, 0.9885, 0.9647], ["Mg", 0.8249, 0.5162, 0.6582], ["O", 0.4854, 0.0036, 0.9621], ["O", 0.627, 0.6032, 0.743], ["Si", 0.0621, 0.6109, 0.7096], ["O", 0.8084, 0.9966, 0.9186], ["O", 0.7309, 0.8203, 0.8779], ["O", 0.4989, 0.4954, 0.6344], ["O", 0.1666, 0.8454, 0.962], ["O", 0.923, 0.6015, 0.6948], ["Mg", 0.1393, 0.4938, 0.9382], ["Si", 0.262, 0.1881, 0.7715], ["Mg", 0.0612, 0.9164, 0.9362], ["O", 0.1765, 0.3514, 0.9624], ["O", 0.9759, 0.3472, 0.6802], ["O", 0.5091, 0.8967, 0.6904], ["Mg", 0.1082, 0.3348, 0.8767]]}, "structure_after_r2scan": {"lattice_angstrom": [[9.228, 5.328, 0.0], [-9.228, 5.328, 0.0], [0.0, 0.0, 45.738]], "sites_fractional": [["Si", 0.998, 0.5016, 0.5969], ["Si", 0.1699, 0.8357, 0.6012], ["Si", 0.9954, 0.9968, 0.6008], ["Si", 0.165, 0.3344, 0.5984], ["Si", 0.3337, 0.6649, 0.5999], ["Si", 0.3388, 0.1731, 0.5987], ["Si", 0.4976, 0.4985, 0.5983], ["Si", 0.6633, 0.8321, 0.5985], ["Si", 0.4964, 0.9963, 0.6001], ["Si", 0.6613, 0.334, 0.5999], ["Si", 0.8334, 0.6672, 0.5986], ["Si", 0.8325, 0.168, 0.5967], ["C", 0.166, 0.6677, 0.586], ["C", 0.3336, 0.0026, 0.5859], ["C", 0.1648, 0.1656, 0.5872], ["C", 0.3318, 0.4978, 0.5853], ["C", 0.4984, 0.8328, 0.5849], ["C", 0.5009, 0.3359, 0.5842], ["C", 0.665, 0.6662, 0.5853], ["C", 0.8325, 0.0005, 0.5855], ["C", 0.6641, 0.1675, 0.5864], ["C", 0.8301, 0.4983, 0.5853], ["C", 0.0013, 0.8347, 0.5864], ["C", 0.9995, 0.3348, 0.584], ["Si", 0.1668, 0.6675, 0.5445], ["Si", 0.3332, 0.0001, 0.5446], ["Si", 0.1661, 0.1659, 0.5447], ["Si", 0.3332, 0.4996, 0.5441], ["Si", 0.4995, 0.8331, 0.5442], ["Si", 0.5005, 0.3338, 0.5436], ["Si", 0.6659, 0.6664, 0.5441], ["Si", 0.8332, 0.9997, 0.5441], ["Si", 0.6655, 0.1667, 0.5444], ["Si", 0.8323, 0.4993, 0.544], ["Si", 0.0008, 0.834, 0.5448], ["Si", 0.0002, 0.3337, 0.5433], ["C", 0.1667, 0.5, 0.5305], ["C", 0.3333, 0.8333, 0.5305], ["C", 0.1667, 1.0, 0.5305], ["C", 0.3333, 0.3333, 0.5305], ["C", 0.5, 0.6667, 0.5305], ["C", 0.5, 0.1667, 0.5305], ["C", 0.6667, 0.5, 0.5305], ["C", 0.8333, 0.8333, 0.5305], ["C", 0.6667, 1.0, 0.5305], ["C", 0.8333, 0.3333, 0.5305], ["C", 0.0, 0.6667, 0.5305], ["C", 0.0, 0.1667, 0.5305], ["Si", 0.1667, 0.5, 0.4891], ["Si", 0.3333, 0.8333, 0.4891], ["Si", 0.1667, 1.0, 0.4891], ["Si", 0.3333, 0.3333, 0.4891], ["Si", 0.5, 0.6667, 0.4891], ["Si", 0.5, 0.1667, 0.4891], ["Si", 0.6667, 0.5, 0.4891], ["Si", 0.8333, 0.8333, 0.4891], ["Si", 0.6667, 1.0, 0.4891], ["Si", 0.8333, 0.3333, 0.4891], ["Si", 0.0, 0.6667, 0.4891], ["Si", 0.0, 0.1667, 0.4891], ["C", 0.1667, 0.6667, 0.4753], ["C", 0.3333, 0.0, 0.4753], ["C", 0.1667, 0.1667, 0.4753], ["C", 0.3333, 0.5, 0.4753], ["C", 0.5, 0.8333, 0.4753], ["C", 0.5, 0.3333, 0.4753], ["C", 0.6667, 0.6667, 0.4753], ["C", 0.8333, 0.0, 0.4753], ["C", 0.6667, 0.1667, 0.4753], ["C", 0.8333, 0.5, 0.4753], ["C", 0.0, 0.8333, 0.4753], ["C", 0.0, 0.3333, 0.4753], ["Si", 0.1667, 0.6667, 0.434], ["Si", 0.3333, 0.0, 0.434], ["Si", 0.1667, 0.1667, 0.434], ["Si", 0.3333, 0.5, 0.434], ["Si", 0.5, 0.8333, 0.434], ["Si", 0.5, 0.3333, 0.434], ["Si", 0.6667, 0.6667, 0.434], ["Si", 0.8333, 0.0, 0.434], ["Si", 0.6667, 0.1667, 0.434], ["Si", 0.8333, 0.5, 0.434], ["Si", 0.0, 0.8333, 0.434], ["Si", 0.0, 0.3333, 0.434], ["C", 1.0, 0.5, 0.4204], ["C", 0.1667, 0.8333, 0.4204], ["C", 0.0, 0.0, 0.4204], ["C", 0.1667, 0.3333, 0.4204], ["C", 0.3333, 0.6667, 0.4204], ["C", 0.3333, 0.1667, 0.4204], ["C", 0.5, 0.5, 0.4204], ["C", 0.6667, 0.8333, 0.4204], ["C", 0.5, 1.0, 0.4204], ["C", 0.6667, 0.3333, 0.4204], ["C", 0.8333, 0.6667, 0.4204], ["C", 0.8333, 0.1667, 0.4204], ["Si", 1.0, 0.5, 0.379], ["Si", 0.1667, 0.8333, 0.379], ["Si", 0.0, 0.0, 0.379], ["Si", 0.1667, 0.3333, 0.379], ["Si", 0.3333, 0.6667, 0.379], ["Si", 0.3333, 0.1667, 0.379], ["Si", 0.5, 0.5, 0.379], ["Si", 0.6667, 0.8333, 0.379], ["Si", 0.5, 1.0, 0.379], ["Si", 0.6667, 0.3333, 0.379], ["Si", 0.8333, 0.6667, 0.379], ["Si", 0.8333, 0.1667, 0.379], ["C", 0.1667, 0.6667, 0.3652], ["C", 0.3333, 0.0, 0.3652], ["C", 0.1667, 0.1667, 0.3652], ["C", 0.3333, 0.5, 0.3652], ["C", 0.5, 0.8333, 0.3652], ["C", 0.5, 0.3333, 0.3652], ["C", 0.6667, 0.6667, 0.3652], ["C", 0.8333, 0.0, 0.3652], ["C", 0.6667, 0.1667, 0.3652], ["C", 0.8333, 0.5, 0.3652], ["C", 0.0, 0.8333, 0.3652], ["C", 0.0, 0.3333, 0.3652], ["H", 0.1667, 0.6667, 0.3418], ["H", 0.3333, 0.0, 0.3418], ["H", 0.1667, 0.1667, 0.3418], ["H", 0.3333, 0.5, 0.3418], ["H", 0.5, 0.8333, 0.3418], ["H", 0.5, 0.3333, 0.3418], ["H", 0.6667, 0.6667, 0.3418], ["H", 0.8333, 0.0, 0.3418], ["H", 0.6667, 0.1667, 0.3418], ["H", 0.8333, 0.5, 0.3418], ["H", 0.0, 0.8333, 0.3418], ["H", 0.0, 0.3333, 0.3418], ["Si", 0.0007, 0.4988, 0.0025], ["Si", 0.1676, 0.834, 0.9982], ["Si", 0.9978, 0.9979, 0.0015], ["Si", 0.1705, 0.334, 0.998], ["Si", 0.3345, 0.6643, 0.0003], ["Si", 0.3375, 0.1654, 0.9986], ["Si", 0.4979, 0.4967, 0.9987], ["Si", 0.6672, 0.8335, 0.0031], ["Si", 0.4959, 0.997, 0.9976], ["Si", 0.6684, 0.3354, 0.0018], ["Si", 0.8346, 0.6637, 0.0005], ["Si", 0.8343, 0.1646, 0.0015], ["C", 0.1678, 0.6673, 0.0132], ["C", 0.3327, 0.9981, 0.0133], ["C", 0.1676, 0.1654, 0.0122], ["C", 0.3337, 0.4983, 0.0139], ["C", 0.4999, 0.8334, 0.0138], ["C", 0.501, 0.3333, 0.0137], ["C", 0.6674, 0.6646, 0.0131], ["C", 0.8338, 0.9991, 0.0158], ["C", 0.6657, 0.1651, 0.0126], ["C", 0.8348, 0.4999, 0.0154], ["C", 0.0002, 0.8319, 0.0131], ["C", 0.0021, 0.3321, 0.0134], ["Si", 0.1673, 0.6673, 0.0548], ["Si", 0.3331, 0.9995, 0.0544], ["Si", 0.1672, 0.1667, 0.0543], ["Si", 0.3332, 0.4993, 0.0548], ["Si", 0.4994, 0.8336, 0.055], ["Si", 0.4997, 0.3332, 0.0549], ["Si", 0.6664, 0.6655, 0.0549], ["Si", 0.8335, 0.9999, 0.0562], ["Si", 0.6656, 0.1657, 0.0547], ["Si", 0.8334, 0.5001, 0.0559], ["Si", 0.0004, 0.8331, 0.0549], ["Si", 0.0009, 0.3331, 0.055], ["C", 0.1667, 0.5, 0.0687], ["C", 0.3333, 0.8333, 0.0687], ["C", 0.1667, 1.0, 0.0687], ["C", 0.3333, 0.3333, 0.0687], ["C", 0.5, 0.6667, 0.0687], ["C", 0.5, 0.1667, 0.0687], ["C", 0.6667, 0.5, 0.0687], ["C", 0.8333, 0.8333, 0.0687], ["C", 0.6667, 1.0, 0.0687], ["C", 0.8333, 0.3333, 0.0687], ["C", 0.0, 0.6667, 0.0687], ["C", 0.0, 0.1667, 0.0687], ["Si", 0.1667, 0.5, 0.1101], ["Si", 0.3333, 0.8333, 0.1101], ["Si", 0.1667, 1.0, 0.1101], ["Si", 0.3333, 0.3333, 0.1101], ["Si", 0.5, 0.6667, 0.1101], ["Si", 0.5, 0.1667, 0.1101], ["Si", 0.6667, 0.5, 0.1101], ["Si", 0.8333, 0.8333, 0.1101], ["Si", 0.6667, 1.0, 0.1101], ["Si", 0.8333, 0.3333, 0.1101], ["Si", 0.0, 0.6667, 0.1101], ["Si", 0.0, 0.1667, 0.1101], ["C", 0.1667, 0.6667, 0.1239], ["C", 0.3333, 0.0, 0.1239], ["C", 0.1667, 0.1667, 0.1239], ["C", 0.3333, 0.5, 0.1239], ["C", 0.5, 0.8333, 0.1239], ["C", 0.5, 0.3333, 0.1239], ["C", 0.6667, 0.6667, 0.1239], ["C", 0.8333, 0.0, 0.1239], ["C", 0.6667, 0.1667, 0.1239], ["C", 0.8333, 0.5, 0.1239], ["C", 0.0, 0.8333, 0.1239], ["C", 0.0, 0.3333, 0.1239], ["Si", 0.1667, 0.6667, 0.1652], ["Si", 0.3333, 0.0, 0.1652], ["Si", 0.1667, 0.1667, 0.1652], ["Si", 0.3333, 0.5, 0.1652], ["Si", 0.5, 0.8333, 0.1652], ["Si", 0.5, 0.3333, 0.1652], ["Si", 0.6667, 0.6667, 0.1652], ["Si", 0.8333, 0.0, 0.1652], ["Si", 0.6667, 0.1667, 0.1652], ["Si", 0.8333, 0.5, 0.1652], ["Si", 0.0, 0.8333, 0.1652], ["Si", 0.0, 0.3333, 0.1652], ["C", 1.0, 0.5, 0.1788], ["C", 0.1667, 0.8333, 0.1788], ["C", 0.0, 0.0, 0.1788], ["C", 0.1667, 0.3333, 0.1788], ["C", 0.3333, 0.6667, 0.1788], ["C", 0.3333, 0.1667, 0.1788], ["C", 0.5, 0.5, 0.1788], ["C", 0.6667, 0.8333, 0.1788], ["C", 0.5, 1.0, 0.1788], ["C", 0.6667, 0.3333, 0.1788], ["C", 0.8333, 0.6667, 0.1788], ["C", 0.8333, 0.1667, 0.1788], ["Si", 1.0, 0.5, 0.2202], ["Si", 0.1667, 0.8333, 0.2202], ["Si", 0.0, 0.0, 0.2202], ["Si", 0.1667, 0.3333, 0.2202], ["Si", 0.3333, 0.6667, 0.2202], ["Si", 0.3333, 0.1667, 0.2202], ["Si", 0.5, 0.5, 0.2202], ["Si", 0.6667, 0.8333, 0.2202], ["Si", 0.5, 1.0, 0.2202], ["Si", 0.6667, 0.3333, 0.2202], ["Si", 0.8333, 0.6667, 0.2202], ["Si", 0.8333, 0.1667, 0.2202], ["C", 0.1667, 0.6667, 0.234], ["C", 0.3333, 0.0, 0.234], ["C", 0.1667, 0.1667, 0.234], ["C", 0.3333, 0.5, 0.234], ["C", 0.5, 0.8333, 0.234], ["C", 0.5, 0.3333, 0.234], ["C", 0.6667, 0.6667, 0.234], ["C", 0.8333, 0.0, 0.234], ["C", 0.6667, 0.1667, 0.234], ["C", 0.8333, 0.5, 0.234], ["C", 0.0, 0.8333, 0.234], ["C", 0.0, 0.3333, 0.234], ["H", 0.1667, 0.6667, 0.2574], ["H", 0.3333, 0.0, 0.2574], ["H", 0.1667, 0.1667, 0.2574], ["H", 0.3333, 0.5, 0.2574], ["H", 0.5, 0.8333, 0.2574], ["H", 0.5, 0.3333, 0.2574], ["H", 0.6667, 0.6667, 0.2574], ["H", 0.8333, 0.0, 0.2574], ["H", 0.6667, 0.1667, 0.2574], ["H", 0.8333, 0.5, 0.2574], ["H", 0.0, 0.8333, 0.2574], ["H", 0.0, 0.3333, 0.2574], ["Si", 0.987, 0.874, 0.7763], ["O", 0.5816, 0.0533, 0.7357], ["Si", 0.8396, 0.3119, 0.9068], ["O", 0.1277, 0.0033, 0.758], ["O", 0.4107, 0.2855, 0.6848], ["O", 0.385, 0.0301, 0.6945], ["Si", 0.6605, 0.6764, 0.7711], ["Si", 0.6835, 0.8872, 0.8935], ["O", 0.9866, 0.9536, 0.8069], ["O", 0.9413, 0.7478, 0.9045], ["O", 0.8396, 0.1398, 0.9661], ["O", 0.6454, 0.5018, 0.6789], ["O", 0.8285, 0.6538, 0.8485], ["O", 0.998, 0.3265, 0.9106], ["O", 0.503, 0.953, 0.7974], ["Mg", 0.3217, 0.3009, 0.9372], ["O", 0.4364, 0.771, 0.8535], ["O", 0.5402, 0.4612, 0.8578], ["Si", 0.9948, 0.3365, 0.6452], ["O", 0.5351, 0.1193, 0.8511], ["O", 0.3236, 0.4046, 0.8963], ["Mg", 0.271, 0.0269, 0.6584], ["O", 0.0095, 0.7412, 0.7854], ["O", 0.3365, 0.6563, 0.6342], ["O", 0.4833, 0.3006, 0.9104], ["O", 0.2593, 0.9188, 0.8894], ["O", 0.7556, 0.2458, 0.778], ["Mg", 0.3313, 0.7862, 0.6611], ["Si", 0.3465, 0.939, 0.7912], ["Si", 0.8857, 0.7807, 0.8741], ["O", 0.2562, 0.9066, 0.8208], ["Mg", 0.7855, 0.6497, 0.7118], ["O", 0.3931, 0.1116, 0.7834], ["O", 0.4967, 0.9874, 0.6354], ["Si", 0.84, 0.4965, 0.9516], ["Si", 0.5297, 0.0247, 0.7006], ["O", 0.6998, 0.19, 0.9222], ["O", 0.849, 0.1864, 0.6335], ["Si", 0.9549, 0.9625, 0.6723], ["O", 0.2215, 0.6471, 0.9128], ["O", 0.2924, 0.838, 0.7622], ["O", 0.3678, 0.201, 0.6342], ["Mg", 0.0909, 0.6867, 0.8907], ["Si", 0.7193, 0.2259, 0.7435], ["O", 0.0824, 0.6458, 0.8492], ["O", 0.1903, 0.8466, 0.6365], ["O", 0.0372, 0.164, 0.8461], ["O", 0.7632, 0.1587, 0.8263], ["O", 0.6692, 0.8327, 0.634], ["O", 0.8283, 0.658, 0.6336], ["O", 0.8438, 0.6433, 0.964], ["O", 0.2426, 0.6287, 0.805], ["O", 0.8619, 0.4754, 0.9178], ["Mg", 0.0485, 0.7857, 0.8277], ["O", 0.1378, 0.3359, 0.6345], ["O", 0.2049, 0.669, 0.6916], ["O", 0.8842, 0.0649, 0.6834], ["O", 0.6802, 0.8473, 0.9664], ["Si", 0.6945, 0.1506, 0.8584], ["O", 0.0464, 0.913, 0.8617], ["O", 0.6903, 0.3598, 0.9654], ["Mg", 0.3813, 0.9167, 0.8553], ["O", 0.9788, 0.4745, 0.6339], ["Si", 0.4242, 0.3393, 0.8813], ["Si", 0.855, 0.1891, 0.6957], ["Si", 0.0517, 0.1297, 0.8135], ["O", 0.6806, 0.394, 0.8186], ["O", 0.8095, 0.3066, 0.872], ["Mg", 0.4568, 0.7455, 0.8132], ["O", 0.1137, 0.0164, 0.6852], ["Si", 0.8791, 0.2601, 0.8021], ["O", 0.3401, 0.667, 0.9646], ["O", 0.8303, 0.806, 0.6835], ["O", 0.9832, 0.4936, 0.966], ["O", 0.9828, 0.9896, 0.6368], ["O", 0.8291, 0.8086, 0.7607], ["O", 0.3564, 0.1752, 0.9636], ["O", 0.6854, 0.016, 0.8758], ["O", 0.5375, 0.7654, 0.9091], ["O", 0.6899, 0.145, 0.6843], ["O", 0.6521, 0.6171, 0.805], ["Mg", 0.1246, 0.6469, 0.7739], ["O", 0.9872, 0.4246, 0.8117], ["Mg", 0.6768, 0.6769, 0.6547], ["Si", 0.195, 0.0283, 0.8826], ["O", 0.9631, 0.1789, 0.7909], ["Mg", 0.3208, 0.8158, 0.94], ["Mg", 0.5124, 0.6719, 0.9457], ["O", 0.8573, 0.2159, 0.7299], ["Mg", 0.2726, 0.1234, 0.7108], ["O", 0.2163, 0.208, 0.799], ["Mg", 0.3503, 0.6198, 0.8821], ["Mg", 0.4924, 0.8658, 0.7565], ["Mg", 0.5317, 0.1866, 0.9384], ["Mg", 0.5281, 0.3863, 0.7216], ["O", 0.189, 0.4752, 0.8553], ["O", 0.1465, 0.0715, 0.9125], ["O", 0.5523, 0.7412, 0.7736], ["O", 0.3425, 0.2545, 0.7438], ["Si", 0.8236, 0.9938, 0.9524], ["O", 0.4934, 0.4995, 0.9633], ["O", 0.6696, 0.3271, 0.7296], ["Si", 0.6722, 0.5235, 0.8323], ["O", 0.0479, 0.5296, 0.7405], ["O", 0.3057, 0.181, 0.8656], ["Si", 0.5111, 0.3631, 0.6562], ["Si", 0.1305, 0.5432, 0.8317], ["Mg", 0.6581, 0.9823, 0.655], ["Mg", 0.5832, 0.1933, 0.8095], ["O", 0.6472, 0.3456, 0.6369], ["O", 0.964, 0.9796, 0.9648], ["Mg", 0.8278, 0.5132, 0.6589], ["O", 0.4816, 0.9911, 0.9622], ["O", 0.6302, 0.5726, 0.7428], ["Si", 0.0627, 0.5911, 0.7091], ["O", 0.8129, 0.9703, 0.9185], ["O", 0.7561, 0.8147, 0.8739], ["O", 0.501, 0.4883, 0.6348], ["O", 0.1626, 0.8337, 0.9623], ["O", 0.9237, 0.5922, 0.6966], ["Mg", 0.1351, 0.4748, 0.9384], ["Si", 0.2715, 0.1539, 0.7718], ["Mg", 0.0494, 0.8941, 0.9365], ["O", 0.1796, 0.343, 0.9625], ["O", 0.9736, 0.3409, 0.6803], ["O", 0.5151, 0.8768, 0.6887], ["Mg", 0.1107, 0.2989, 0.8777]]}, "definitions": "The barrier for holes is the channel's valence edge less the insulator's, and that for electrons is the insulator's conduction edge less the channel's. By our own rule, the glass's valence edge passes over one filled level for every 20 anions, which in oxides usually puts it 0.2 to 0.7 eV under the highest, and with nitrogen can put it further. Its conduction edge passes over up to as many empty levels that are spread over fewer than ten atoms.", "notes_on_the_results": {"known_limit": "Against 12 measured cases on GaN and SiC, ten of this method's conduction edges were within about 0.8 eV, as often high as low. MgO's was about 3 eV too low, and that of an oxide of Al and Ti 1.5 eV too high. So a change in the barrier for electrons between insulators was no better than predicting none. "}, "run_times": ["r²SCAN and HSE06 on the channel's crystal (8 atoms): 8 s on 16 vCPUs (Intel Xeon).", "melt, quench and vibrations of the glass with PET-MAD, 6 runs (120 atoms): 3,242 to 4,259 s each on 4 vCPUs (AMD EPYC).", "r²SCAN relaxation of the glass in the DFT code, 6 runs (120 atoms): 161 to 710 s each on 16 vCPUs (Intel Xeon).", "levels of the glass in the DFT code, once with HSE06 and twice with dielectric-dependent PBE0, 6 runs (120 atoms): 285 to 844 s each on 16 vCPUs (AMD EPYC, Intel Xeon).", "melt and quench of the insulator on the channel with PET-MAD, 10 runs (295 atoms): 718 to 3,267 s each on 16 vCPUs (AMD EPYC, Intel Xeon).", "r²SCAN relaxation of the stack in the DFT code, 10 runs (391 atoms): 131 to 776 s each on 16 vCPUs (AMD EPYC, Intel Xeon)."]}